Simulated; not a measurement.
{"formula": "C10H18Al2N2O12", "space_group": "C2", "property": "refractive index and optical absorption", "method": {"name": "r²SCAN+rVV10 by independent particles, moved to HSE06's gap, without excitons, local fields, phonons or spin–orbit coupling", "program": "dft", "known_error": "In our tests on three crystals of molecules or rare-gas atoms the refractive index was 6 to 9% too high, partly because their relaxed cells are denser than the measured ones."}, "notes": ["The onsets rest on HSE06's gap, which is too narrow in such crystals, and leave out excitons, which lower a real edge and so take back much of that error, or reverse it. In our two tests, that gap lay 0.3 and 0.4 eV above the measured edge of absorption.", "Coordinates of k are in the reciprocal axes of the conventional cell.", "The remaining notes are on the crystal's structure and ground state.", "In a crystal of molecules, the gap in r²SCAN+rVV10 was typically 35 to 45% narrower than by G₀W₀ in our tests."], "values": {"refractive_index_at_long_wavelengths": 1.6, "electronic_permittivity": 2.56, "refractive_index_at_589_nm": 1.61, "refractive_index_at_589_nm_by_polarisation": {"at 35° from c": 1.6, "along b": 1.62, "at 12° from a": 1.63}, "birefringence_at_long_wavelengths": 0.029, "birefringence_at_589_nm": 0.029, "abbe_number": 69, "onset_of_direct_absorption_at_1_per_μm_eV": 6.97, "onset_above_band_gap_eV": 0.35, "onset_of_direct_absorption_at_10_per_μm_eV": 7.41, "direct_absorption_at_589_nm_per_μm": 0, "efficiency_of_an_ideal_solar_cell_0.5_μm_thick_by_direct_absorption_percent": 0.0}, "structure": {"cell": {"a": 10.904, "b": 9.443, "c": 7.569, "beta": 112.39}, "sites": [["N", "4c", 0.1511, 0.0003, 0.2013], ["H", "4c", 0.0214, 0.0655, 0.335], ["H", "4c", 0.0581, 0.5165, 0.2024], ["H", "4c", 0.1083, 0.8214, 0.8227], ["H", "4c", 0.1102, 0.0724, 0.9232], ["H", "4c", 0.1066, 0.2044, 0.0832], ["H", "4c", 0.1537, 0.5712, 0.6213], ["H", "4c", 0.1842, 0.1279, 0.4498], ["H", "4c", 0.2092, 0.532, 0.2256], ["H", "4c", 0.1919, 0.5902, 0.8658], ["Al", "4c", 0.118, 0.7788, 0.1665], ["C", "4c", 0.0754, 0.0959, 0.0369], ["C", "4c", 0.1257, 0.0371, 0.3746], ["C", "4c", 0.1333, 0.3825, 0.7619], ["C", "4c", 0.149, 0.9092, 0.5044], ["C", "4c", 0.2046, 0.5199, 0.7596], ["O", "4c", 0.0153, 0.3858, 0.7423], ["O", "4c", 0.0631, 0.7886, 0.9038], ["O", "4c", 0.1221, 0.5801, 0.1748], ["O", "4c", 0.1465, 0.7889, 0.4287], ["O", "4c", 0.1649, 0.9259, 0.6756], ["O", "4c", 0.2012, 0.2688, 0.7848]], "relaxed_in": "r²SCAN+rVV10", "starting_structure": "a measured one from the Crystallography Open Database"}, "ground_state": {"method": "r²SCAN+rVV10", "program": "dft", "energy_above_hull_meV_per_atom": 137, "magnetic_order": "none"}, "notes_on_the_results": {"notes": ["Every transition is moved up by 1.32 eV, which makes the least direct gap 6.67 eV, as in HSE06. The band gap in HSE06 is 6.62 eV, and without phonons nothing is absorbed between the two.", "The transition across r²SCAN+rVV10's least direct gap, at a point near k = (0.32, 0, 0.37), is forbidden or nearly so: its Kane energy 2|p|²/m is under 0.01 eV. The first transition at that point whose mean Kane energy is 1 eV or more lies 1.54 eV higher.", "Direct absorption that is under 1 per μm, but can still matter in a thick piece, begins at the least direct gap of 6.67 eV.", "Some polarisation reaches 1 per μm at 6.81 eV, and at 7.16 eV all of them do, a spread of 0.35 eV. The first polarisation lies along b and the last at 39° from c, 90° apart. In between, the strongest absorption falls back to 0.91 per μm, at 6.93 eV.", "Up to 14 eV, the mean ε₂, smoothed by 0.1 eV, has peaks of 2.5 at 8.2 eV and 1.7 at 10.1 eV."]}, "run_times": {"this_property": ["HSE06 single point with band energies (44 atoms, 18 k-points, bands at 6 k-points): 35 s on 16 vCPUs (AMD EPYC).", "r²SCAN+rVV10 single point with independent-particle optics (44 atoms, 48 k-points, 169 bands, k·p interpolation between the k-points): 39 s on 16 vCPUs (AMD EPYC).", "r²SCAN+rVV10 single point with independent-particle optics (44 atoms, 48 k-points, 1 k-point for the optics, 67 empty bands): 25 s on 16 vCPUs (AMD EPYC).", "Together these used 26 vCPU-minutes."]}}